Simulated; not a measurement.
{"formula": "SrAg2GeSi", "space_group": "I4mm", "property": "surface energy and work function", "of": {"face": "(0 0 1)", "terminations": ["half a plane of Ge, with Sr at 1.15 Å beneath it as cut", "half a plane of Ge, with 2 Ag at 1.56 Å beneath it as cut"]}, "method": {"name": "r²SCAN on a slab", "program": "dft", "known_error": "In our r²SCAN tests, work functions were 0.2 eV too low on average and up to 0.7 (37 faces of 16 crystals), and five elements' mean surface energies within 21% of measurement; compounds' are untested."}, "notes": ["The surface stress is rough: in our test on one face of a metal, it went from 0.8 to 1.9 N/m with the mesh and the thickness.", "The cut leaves half of one plane on each side, and a face that ends in a whole plane can have very different values.", "The cut breaks 20.5 Sr–Ag (3.49 Å), 10.2 Ag–Ge (2.70 Å), 10.2 Sr–Ge (3.33 Å) and 2.6 Ge–Si (2.39 Å) bonds per nm², for the two new faces together.", "The slab's two sides differ, so its energy and stress are their means, and any pair of numbers is in the order of the terminations.", "The slab is bare and stoichiometric. A learned potential (PET-OMat) chose its cut and starting positions, from which r²SCAN relaxed it, with its middle held. A reconstruction may have been missed, and no other thickness was tried."], "structure": {"cell": {"a": 4.42, "c": 10.66}, "sites": [["Sr", "2a", 0, 0, 0], ["Ag", "4b", 0, 0.5, 0.2465], ["Ge", "2a", 0, 0, 0.3924], ["Si", "2a", 0, 0, 0.6163]], "relaxed_in": "r²SCAN", "starting_structure": "a calculated one from the Open Quantum Materials Database", "slab": {"atoms": 30, "thickness_A": 16.0, "surface_cell": {"a": 4.42, "b": 8.84, "gamma": 90.0}}}, "values": {"mean_surface_energy_J_per_m2": 1.12, "work_function_eV": [3.67, 4.43], "mean_tensile_surface_stress_averaged_over_directions_N_per_m": 0.0, "outer_atoms_move_out_from_slab_middle_A": [{"Ge": -0.14}, {"Ge": -0.23}]}, "ground_state": {"method": "r²SCAN", "program": "dft", "energy_above_hull_meV_per_atom": 10, "magnetic_order": "none"}, "notes_on_the_results": {"notes": ["Another cut of this face gives 1.0 J/m², as the mean of its two sides."]}, "run_times": {"this_property": ["The learned potential PET-OMat, first guess at the structure, which DFT may not use (5 atoms): 12 s on 4 vCPUs (AMD EPYC).", "The learned potential PET-OMat, screening and relaxations of candidate slabs, 3 runs (at most 112 atoms): from 32 s (1 face) to 2.4 min (12 faces) on 16 vCPUs, summing to 3.7 min.", "r²SCAN relaxation in a fixed cell, 5 runs (cell with vacuum, 5 steps): from 16 s (15 atoms, 81 k-points) to 69 s (30 atoms, 45 k-points) on 16 vCPUs (AMD EPYC), summing to 4.3 min.", "r²SCAN single point, 6 runs: from 33 s (10 atoms, 1,183 k-points) to 3.4 min (40 atoms, 63 k-points, cell with vacuum) on 16 vCPUs, summing to 8.2 min.", "r²SCAN single point, 4 runs: from 18 s (5 atoms, 13×13×13 k-mesh) to 70 s (5 atoms, 2,025 k-points) on 4 vCPUs (AMD EPYC), summing to 2.9 min.", "Together these used 4.5 vCPU-hours.", "These runs were for 5 cuts of its faces together."]}}